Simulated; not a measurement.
{"fragment": "Cu(hfac)(vtms)", "formula": "CuSiC10H13O2F6", "covered_by": "CH3*, 10 in the cell, or 5.5 a nm²", "abbreviations": {"vtms": "vinyltrimethylsilane, SiC5H12", "hfac": "hexafluoroacetylacetonate, C5HO2F6"}, "face": "θ-CuAl₂(001)", "about": "Part of a network of reactions for the thermal atomic layer deposition of CuAl2 on itself. The slab was cut from the crystal at rev-vdW-DF2's lattice (a = 6.044, c = 4.870 Å), and is 7.1 Å thick, with its lowest 55% of atoms held and Al outermost. In rev-vdW-DF2 it had the lowest surface energy of 29 endings of 9 low-index faces that aren't polar, each in its smallest cell, at chemical potentials midway between those of the film's equilibria with its two neighbouring solids. In rev-vdW-DF2's tests of this slab with Cl, CO and an adatom, a finer k-mesh than the energies' moved an energy of adsorption by up to 0.07 eV (5.8%), a wider cell (where the site was the same) by 0.02 eV (1.8%), and more held layers by 0.10 eV (8.0%), where the percentages are of those energies' mean size. The film is taken to be this form of the crystal, though it may grow in another, or be amorphous.", "method": "Plane-wave PAW DFT in our DFT code. rev-vdW-DF2 made the structures and vibrations, from starts that learned potentials proposed, and r²SCAN+rVV10, optB88-vdW and RPBE are single points on those structures. optB88-vdW is close kin to rev-vdW-DF2, so their agreement shows little. RPBE has no dispersion, so it binds large fragments too weakly, to the slab and to each other. A star marks what is adsorbed. Energies are electronic, with no zero-point energy unless they say so. PET-MAD ran with D3 dispersion. The slab is Al80Cu30, with its lowest 60 atoms held, in a cell of 1.83 nm² by 27.5 Å, with a dipole correction. Its k-mesh is 2×2 shifted for structures and 3×3 for energies, which are extrapolated from a Gaussian smearing of 0.2 eV. Each energy had a search for lower electronic states. rev-vdW-DF2's also tested for a magnet, and the other methods have spin only where it found one. In a bond or a structure the slab's atoms are marked (s) and the layer's (l), and z is from the slab's highest atom under the layer alone. Atoms count as bonded within 1.22 times the sum of their covalent radii plus 0.1 Å, and hollows of different stacking aren't told apart. Wavenumbers are with the slab held still, so by the reduced mass the stretch of a bond to one of its atoms is too low, by up to about half where that atom is much the lighter. The layer is held still too, so the stretch of a heavy atom's bond to one of its light atoms can be several times too low. The layer's copies are spectators, and whatever the equation names is added to them. Every structure has that same count, which stay whole on the slab but are arranged anew, and its energy is taken against the layer alone, as its own search arranged it, which needn't be the lowest way. What is added can squeeze the spectators into the rest of a small cell, which can cost more than on a wide face at this coverage. Only a metal atom that is added, bare or in a complex, may bond to spectators, and not if one of its ligands is their like. Any other bond to one counts as another species, and so as another step. Whether such a layer would form, or last at a process's temperature, isn't tested here.", "the_layer_alone_in_rev-vdW-DF2": {"copies_by_their_bonds": {"C to 1 Al": 10}, "it_rebuilds_the_face": "It moves atoms of the slab by up to about 0.9 Å."}, "known_errors": ["Against 9 binding energies of H, O and small molecules on Ru, Rh and Ir, derived from measurements, the mean absolute error was 0.33 eV (29% of the mean size) in rev-vdW-DF2, 0.49 (43%) in r²SCAN+rVV10, 0.33 (29%) in optB88-vdW and 0.29 (25%) in RPBE. In rev-vdW-DF2, all of them were too strong. RPBE's error is mostly that of NH₃ and two alkanes, which it binds too weakly or not at all. In rev-vdW-DF2, 7 differences between them of over 0.2 eV (0.61 on average) were 25% off, and 100% had the right sign. So rev-vdW-DF2 missed our pass mark (0.2 eV and 25%, with differences under 50% off and 85% right in sign). Trends between faces are barely tested. No measured case had a halogen, a precursor or a large ligand, or was on Mo or a compound.", "In all 26 whole reactions that were checked against tabulated enthalpies (of metal halides, carbonyls and RuO₄), all four methods put the way from the gaseous precursor to the film too far uphill, by a mean 1.6 to 1.9 eV a molecule (47% to 57% of the mean size). Their spread doesn't show this error, and how it's shared among the steps is unknown.", "That check is of clean faces. Among spectators only two values were checked, water's binding among O on Ru and CO's barrier to burning among O on Rh (with 0.44 of a layer, against the measured 0.5), and the mean absolute error was 0.18 eV (20% of the mean size) in rev-vdW-DF2, 0.33 (37%) in r²SCAN+rVV10, 0.18 (21%) in optB88-vdW and 0.27 (30%) in RPBE. These are too few for a pass.", "A lower arrangement may exist. A fragment that is no step's reactant has seldom had such a start.", "Of 161 random states and tops on covered faces, a search twice as long from another seed found one lower by over 0.1 eV for 29 (18%), by 1.12 eV at most, and only a higher one for 25. It found one for 1 of the 2 that had none.", "In 14 random cases with no spin in the narrower cells, VASP's r²SCAN+rVV10 gave the saddles' heights over their two ends within 0.008 eV of this program's on average (1.0% of their mean size), and 0.04 eV at worst."], "search": "The learned potential PET-MAD relaxed 56 starts, and then 32 changes to the lowest. The starts brought the free molecule down onto the layer or into a hole in it, or took its poses from the clean face, so a lower form may lie behind a barrier. Some were set aside, as it broke up (8 starts). Another learned potential relaxed the lowest again. DFT relaxed 5 of the proposed structures.", "reaction": "Cu(hfac)(vtms)(g) → Cu(hfac)(vtms)*", "its_energy_eV": {"covered": {"rev-vdW-DF2": -2.16, "r²SCAN+rVV10": -2.54, "optB88-vdW": -2.58, "RPBE": 1.43, "range": "4.01 eV, 184% of their mean size (0.42 eV without RPBE)", "signs": "differ, but only by RPBE's"}, "clean": {"rev-vdW-DF2": -3.35, "r²SCAN+rVV10": -3.55, "optB88-vdW": -3.68, "RPBE": -1.24}}, "rise_from_the_clean_face_eV": {"rev-vdW-DF2": 1.19, "r²SCAN+rVV10": 1.01, "optB88-vdW": 1.1, "RPBE": 2.67, "range": "1.66 eV, 111% of their mean size (0.18 eV without RPBE)", "signs": "agree"}, "entrance": "PET-MAD pressed the molecule through the layer onto the slab and lifted it off in several ways, and DFT relaxed only the highest point of the lowest one or two, with the height of its centre held and springs that keep its bonds from stretching far, which can raise it. A point whose layer then moved by over 0.8 Å is passed over, so the easiest way in may be lower. It lay 4.8 Å from the slab, and at -0.20 eV against the free molecule in rev-vdW-DF2. So no clear barrier over the gas was seen, but the potential may hide one further in. The layer moved by up to 0.3 Å in that relaxation, so a point further in may lie higher.", "in_rev-vdW-DF2": {"bonded": "Cu to 2 Al; O to 1 Al (×2); C to 1 Al", "bonded_on_the_clean_face": "Cu to 3 Al; O to 1 Al (×2); C to 1 Al", "bonds_to_the_slab_Å": {"Cu1–Al(s)": [2.47, 2.71], "O20–Al(s)": [1.8], "C21–Al(s)": [2.24], "O25–Al(s)": [1.83]}, "own_bonds_Å": {"Cu1–C2": 2.09, "Cu1–C5": 2.15, "C2–C5": 1.38, "C5–Si7": 1.9, "Si7–C8": 1.87, "Si7–C12": 1.88, "Si7–C16": 1.88, "Cu1–O20": 2.14, "O20–C21": 1.43, "C21–C22": 1.48, "C22–C24": 1.36, "C24–O25": 1.35, "C24–C26": 1.52, "C26–F27": 1.36, "C26–F28": 1.36, "C26–F29": 1.35, "C21–C30": 1.52, "C30–F31": 1.36, "C30–F32": 1.36, "C30–F33": 1.37}, "bader_charge_e": -2.23, "bader_charges_e": {"Cu1": 0.16, "C2": -0.12, "C5": -0.72, "Si7": 2.79, "C8": -0.72, "C12": -0.7, "C16": -0.71, "O20": -1.29, "C21": 0.06, "C22": -0.05, "C24": 0.56, "O25": -1.34, "C26": 1.71, "F27": -0.65, "F28": -0.63, "F29": -0.64, "C30": 1.68, "F31": -0.63, "F32": -0.64, "F33": -0.66}, "work_function_eV": {"the_layer_alone": 4.52, "with_it": 4.47}, "to_the_nearest_spectators_Å": ["H4–H(l) 2.06", "H6–H(l) 2.08", "H9–H(l) 2.11"], "structure_Å": "Cu1 0.00 0.00 1.73; C2 0.82 0.39 3.62; H3 0.03 0.86 4.22; H4 1.64 1.06 3.34; C5 0.87 -0.97 3.45; H6 1.79 -1.37 2.99; Si7 -0.20 -2.16 4.46; C8 -1.61 -2.83 3.43; H9 -1.25 -3.22 2.46; H10 -2.33 -2.03 3.20; H11 -2.15 -3.63 3.95; C12 -0.85 -1.23 5.96; H13 -0.03 -0.92 6.61; H14 -1.53 -1.88 6.54; H15 -1.42 -0.33 5.69; C16 0.92 -3.54 5.10; H17 1.77 -3.12 5.65; H18 0.35 -4.18 5.79; H19 1.31 -4.18 4.30; O20 -0.15 2.10 1.35; C21 -1.11 3.08 1.76; C22 -2.31 2.49 2.39; H23 -2.86 3.16 3.06; C24 -2.78 1.22 2.33; O25 -2.30 0.17 1.63; C26 -3.87 0.78 3.29; F27 -4.83 0.03 2.68; F28 -3.35 -0.01 4.27; F29 -4.49 1.82 3.91; C30 -0.41 3.95 2.80; F31 0.08 3.25 3.86; F32 -1.24 4.89 3.32; F33 0.66 4.62 2.28; Al(s) -1.95 -0.06 -0.15; Al(s) 0.72 -0.99 -0.41; Al(s) 0.36 2.18 -0.38; Al(s) -1.83 4.20 -0.04; H(l) 2.19 2.65 2.14; H(l) 3.38 -2.53 2.33; H(l) 0.13 -4.82 2.35"}, "doubts": ["Some of these results are doubtful; see the notes after them."], "notes_on_the_results": {"doubts": ["Cu(hfac)(vtms)*, with the layer, moves an atom of the slab by about 0.92 Å, so it doesn't simply lie on the face as that was cut.", "On PET-MAD 8 of 56 starts of Cu(hfac)(vtms)* broke up, so it may split where it reaches the slab, as most of those starts put it in a ready hole in the layer. Its state is only the lowest that stayed whole.", "On PET-MAD 40 of 112 starts of Cu(hfac)(vtms)* on the clean face broke up, so it may split as it lands. Its state is only the lowest that stayed whole."]}, "run_times": ["a search for a fragment's layers with the learned potential PET-MAD (210 atoms): 7,570 s on 16 vCPUs (AMD EPYC).", "anneals by molecular dynamics, and relaxations with a learned potential, and not DFT (150 atoms): 163 s on one shared H100.", "relaxations with a learned potential, and not DFT, 2 runs (150 to 183 atoms): 1 to 3 s each on one shared H100.", "rev-vdW-DF2 relaxation of a slab in our DFT code, 10 runs (150 to 183 atoms): 147 to 1,785 s each on 16 vCPUs (AMD EPYC, Intel Xeon).", "rev-vdW-DF2 single point on a slab in our DFT code, with a search for lower electronic states, 7 runs (150 to 183 atoms): 48 to 635 s each on 16 vCPUs (AMD EPYC, Intel Xeon).", "a search for a fragment's poses with the learned potential PET-MAD (143 atoms): 3,573 s on 16 vCPUs (AMD EPYC).", "a search for a fragment's poses among spectators with the learned potential PET-MAD (183 atoms): 3,169 s on 16 vCPUs (AMD EPYC).", "r²SCAN+rVV10 single point on a slab in our DFT code, with a search for lower electronic states, 4 runs (150 to 183 atoms): 256 to 985 s each on 16 vCPUs (AMD EPYC, Intel Xeon).", "optB88-vdW single point on a slab in our DFT code, with a search for lower electronic states, 4 runs (150 to 183 atoms): 81 to 146 s each on 16 vCPUs (AMD EPYC, Intel Xeon).", "RPBE single point on a slab in our DFT code, with a search for lower electronic states, 4 runs (150 to 183 atoms): 63 to 262 s each on 16 vCPUs (AMD EPYC, Intel Xeon).", "rev-vdW-DF2 force constants of an adsorbate by finite differences in our DFT code, 6 runs (183 atoms): 923 to 2,147 s each on 16 vCPUs (AMD EPYC, Intel Xeon).", "rev-vdW-DF2 relaxation with a molecule's height held in our DFT code, with the learned potential PET-MAD choosing the steps, 2 runs (183 atoms): 371 to 457 s each on 16 vCPUs (AMD EPYC, Intel Xeon).", "a run of our DFT code that needed more memory (183 atoms): 355 s on 16 vCPUs (AMD EPYC).", "rev-vdW-DF2 single point on a slab in our DFT code, with a search for lower electronic states (183 atoms): 215 s on 32 vCPUs (AMD EPYC)."]}